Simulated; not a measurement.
{"formula": "CaLa3Ru", "space_group": "Pmmm", "property": "orbital make-up of the electronic states", "method": {"name": "r²SCAN, with Löwdin's projections of the states", "program": "our DFT code", "known_error": "In our tests on 61 crystals, our DFT code and VASP agreed within 0.05 eV on a centre and 1 point on a share nine times in ten, but another choice of orbitals often changes a share by 10 to 60% of itself, and typically moves a centre by 0.1 eV, or by 0.3 for an early metal's d and 0.7 for a metal's p."}, "notes": ["Our DFT code projects the states on free atoms' orbitals, made orthogonal by Löwdin's method, and our own script averages over energy, so counts and shares are approximate.", "A shell's centre is the mean energy of the middle 80% of its filled states, over all its element's atoms, and its marks are the means around their 10% and 90% points. Its count includes its share of the bonds, so a formally empty shell has one too.", "Energies are from the Fermi level, and states are counted down to −12 eV, or −17 for La 5d. A shell may have gaps between its marks, so its centre is a mean and needn't be a level. Weight in a distant band can pull a mark far out, and the centre too.", "Densities of states are of both spins, and are converged to about 5%, except beside narrow peaks and in dips. Those at the Fermi level are averaged over about 0.1 eV, so beside a steep edge they take in its tail.", "The rest of the states lies in shells that aren't named, such as most elements' outer s, or in no orbital, as between the atoms. Most metals' empty p shells aren't projected on, so their neighbours' counts and shares take in part of that weight.", "The empty d shell of Ca is projected on for the shares, and not for the counts.", "The d shells of Ca and La are wide enough to take in part of the neighbours' states, so their weight in the filled states and at the Fermi level can be too high.", "The f shell of La is empty in the free atom, so its count is mixed in from other states, and its weight in the filled states and at the Fermi level depends much on the projection."], "structure": {"cell": {"a": 4.111, "b": 5.658, "c": 7.952}, "sites": [["Ca", "1a", 0, 0, 0], ["La", "1c", 0, 0, 0.5], ["La", "2t", 0.5, 0.5, 0.2581], ["Ru", "1g", 0, 0.5, 0.5]], "relaxed_in": "r²SCAN", "starting_structure": "a calculated one from the Alexandria database"}, "values": {"filled_shells": {"La 5d": {"electrons_per_atom": 2.2, "centre_eV": -1.48, "lower_mark_eV": -2.8, "upper_mark_eV": -0.2}, "La 4f": {"electrons_per_atom": 0.2, "centre_eV": -1.66, "lower_mark_eV": -2.7, "upper_mark_eV": -0.2}, "Ru 4d": {"electrons_per_atom": 7.4, "centre_eV": -2.29, "lower_mark_eV": -2.9, "upper_mark_eV": -1.5}}, "states_at_the_fermi_level_per_eV_per_atom": 1.08, "mean_states_per_eV_per_atom_in_ranges_from_the_fermi_level": {"−1.5 to 0 eV": 0.81, "−0.3 to 0 eV": 0.86, "0 to 0.3 eV": 1.22, "0 to 1.5 eV": 1.64}, "shares_at_the_fermi_level_percent": {"La 5d": 61, "Ca 3d": 11, "La 4f": 5, "Ru 4d": 4, "the rest": 19}, "states_at_the_fermi_level_per_eV_per_atom_of_its_element": {"Ca 3d": 0.57, "La 5d": 1.1, "La 4f": 0.089, "Ru 4d": 0.24}}, "ground_state": {"method": "r²SCAN", "program": "our DFT code", "energy_above_hull_meV_per_atom": 53, "magnetic_order": "none"}, "notes_on_the_results": {"notes": ["Within 1.5 eV of the Fermi level the density of states, per eV and atom and averaged over about 0.1 eV, is highest (2.22) at +1.15 eV. Within 1.5 eV of the Fermi level it is lowest (0.63) at −1.10 eV."]}, "run_times": {"this_property": ["Our DFT code, r²SCAN single point with density of states, 2 runs (5 atoms, 315 k-points, 1,728-point k-mesh for the density of states): 9 to 41 s each on 16 vCPUs.", "Of these, the runs added for the analysis of the shells (methods run: r²SCAN) used 11 vCPU-minutes.", "Of these, the runs added for the analysis of the Fermi level (methods run: r²SCAN) used 2.4 vCPU-minutes.", "A calculation may also rest on runs that weren't added for it."]}}